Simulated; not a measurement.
{"material": "amorphous Ti₀.₉Ta₀.₁O₂.₀₅ on InAlAs₂", "family": "amorphous insulators on silicon, germanium and other cubic channels", "design": {"channel": "InAlAs2", "host": "Ti", "guest": "Ta", "share": 0.1, "nitrogen": 0}, "what": "one periodic stack of amorphous Ti₀.₉Ta₀.₁O₂.₀₅ and InAlAs₂(001), with two interfaces", "formula": "Al24In24Ta4Ti40As40O102", "method": "A stack is periodic, with two abrupt interfaces on InAlAs₂(001), and has no native oxide, interlayer, hydrogen or fixed charge. Both of the channel's faces end in Al and In. The insulator has just enough extra anions to take the electrons of the faces' cut bonds. The channel is an unstrained, ordered cell of eight atoms, and not a random alloy. The insulator was melted and quenched between the faces by the learned potential PET-MAD, with every mass set to 25 u, under restraints that keep the channel whole, its back bonds free of anions, the anions apart and the film unpolarised. Then r²SCAN relaxed it for up to about eight steps at one k-point, with the channel's inner planes held, and lined up the two sides by the potentials at their atoms. The insulator's edges are medians over 6 cells of the glass alone, which PET-MAD quenched and r²SCAN relaxed. They are from PBE0 with 1/ε∞ of exact exchange, in one snapshot of PET-MAD's zero-point and 300 K vibrations. The channel's edges are HSE06's at r²SCAN's lattice, with the valence edge raised as spin–orbit coupling raises r²SCAN's. The code is our DFT code, but for the channel's lattice and spin–orbit shift and the glass's ε∞, which are VASP's.", "check_against_measurements": {"summary": "This method failed its check, against internal photoemission from one group on 12 channels and photoemission from seven groups on silicon. Between channels, a change in the insulator's conduction edge over the channel's valence edge was 0.68 eV off (root mean square), where 0.5 was allowed and predicting no change gives 0.70. A change of insulator was 0.69 eV off for electrons, against 0.64, and 0.87 for holes, against 0.92. Without silica, both were about twice as far off as predicting no change. Against internal photoemission, the conduction edges of insulators other than silica lay 0.5 eV too low on silicon, on average, and 0.5 eV too high on germanium. Barriers for holes were 0.7 eV too high on average, and Al₂O₃'s and HfO₂'s on silicon 0.9 to 2.3 eV too high. Nine of the alloy channels weren't compared, SiGe among them. The channel's gap, which the barrier for electrons subtracts, is unchecked, as are the density, the permittivity and the bonds.", "properties": {}}, "caveats": ["The potential feels no long-range field, and it sets where the ions near the interface end up, and so the interface's dipole. Melting eight pairs again in r²SCAN moved their mean barriers by up to 0.7 eV, and the standard errors leave that out.", "A stack has a gap if r²SCAN gives it over 0.3 eV at its one k-point. The others are averaged in, and the mean is unsound if they are the majority.", "By our own rule, a cell is partly crystallised if its cations' strongest Bragg peak is over half a perfect crystal's. Glassy ones have 0.15 to 0.4 of it, and some lie between.", "The hybrid's gaps of these glasses can miss those of real films by about 2 eV either way. Silica's is 9.9 eV against a measured 8.9 (Afanas'ev and Stesmans, 2000)."], "this_stack": {"electron_barrier_ev": 0.046, "hole_barrier_ev": 3.245, "r2scan_gap_at_one_k_point_ev": 0.822}, "mean_of_all_stacks": {"electron_barrier_ev": 0.336, "hole_barrier_ev": 2.956, "percent_with_a_gap": 100.0}, "partly_crystallised": false, "strongest_bragg_peak_of_the_cations": 0.184, "mean_atom_of_the_channel_faces": {"bonds_to_insulator_anions": 2.375, "bonds_to_insulator_cations": 0.375, "bonds_along_the_face": 0.0, "share_with_under_four_bonds": 0.0}, "largest_force_left_ev_angstrom": 0.113, "quench_ps": 14.4, "structure_from_learned_potential": {"lattice_angstrom": [[11.771, 0.0, 0.0], [0.0, 11.771, 0.0], [0.0, 0.0, 31.355]], "sites_fractional": [["Al", 0.0414, 0.994, 0.4808], ["In", 0.2437, 0.2343, 0.4653], ["Al", 0.0258, 0.5437, 0.4707], ["In", 0.2443, 0.7576, 0.453], ["Al", 0.461, 0.9688, 0.4655], ["In", 0.7633, 0.2464, 0.469], ["Al", 0.4972, 0.496, 0.4771], ["In", 0.7191, 0.7252, 0.4765], ["As", 0.1062, 0.3788, 0.4276], ["As", 0.3871, 0.1228, 0.419], ["As", 0.0994, 0.8829, 0.4148], ["As", 0.3926, 0.6201, 0.423], ["As", 0.6133, 0.3683, 0.4261], ["As", 0.8987, 0.1187, 0.4243], ["As", 0.6092, 0.8666, 0.4244], ["As", 0.8781, 0.6307, 0.4243], ["Al", 0.9954, 0.2515, 0.3767], ["In", 0.2486, 0.0011, 0.3735], ["Al", 0.9916, 0.7466, 0.3739], ["In", 0.249, 0.4964, 0.3778], ["Al", 0.504, 0.2519, 0.3759], ["In", 0.7513, 0.0016, 0.3784], ["Al", 0.5, 0.7463, 0.3751], ["In", 0.7464, 0.4944, 0.3781], ["As", 0.1142, 0.125, 0.3285], ["As", 0.3858, 0.375, 0.3285], ["As", 0.1142, 0.625, 0.3285], ["As", 0.3858, 0.875, 0.3285], ["As", 0.6142, 0.125, 0.3285], ["As", 0.8858, 0.375, 0.3285], ["As", 0.6142, 0.625, 0.3285], ["As", 0.8858, 0.875, 0.3285], ["Al", 0.0, 0.0, 0.2816], ["In", 0.25, 0.25, 0.2816], ["Al", 0.0, 0.5, 0.2816], ["In", 0.25, 0.75, 0.2816], ["Al", 0.5, 0.0, 0.2816], ["In", 0.75, 0.25, 0.2816], ["Al", 0.5, 0.5, 0.2816], ["In", 0.75, 0.75, 0.2816], ["As", 0.1142, 0.375, 0.2346], ["As", 0.3858, 0.125, 0.2346], ["As", 0.1142, 0.875, 0.2346], ["As", 0.3858, 0.625, 0.2346], ["As", 0.6142, 0.375, 0.2346], ["As", 0.8858, 0.125, 0.2346], ["As", 0.6142, 0.875, 0.2346], ["As", 0.8858, 0.625, 0.2346], ["Al", 0.0, 0.25, 0.1877], ["In", 0.25, 0.0, 0.1877], ["Al", 0.0, 0.75, 0.1877], ["In", 0.25, 0.5, 0.1877], ["Al", 0.5, 0.25, 0.1877], ["In", 0.75, 0.0, 0.1877], ["Al", 0.5, 0.75, 0.1877], ["In", 0.75, 0.5, 0.1877], ["As", 0.1142, 0.125, 0.1408], ["As", 0.3858, 0.375, 0.1408], ["As", 0.1142, 0.625, 0.1408], ["As", 0.3858, 0.875, 0.1408], ["As", 0.6142, 0.125, 0.1408], ["As", 0.8858, 0.375, 0.1408], ["As", 0.6142, 0.625, 0.1408], ["As", 0.8858, 0.875, 0.1408], ["Al", 0.9919, 0.0065, 0.0928], ["In", 0.2412, 0.2566, 0.0952], ["Al", 0.9972, 0.5016, 0.0953], ["In", 0.2544, 0.7458, 0.095], ["Al", 0.5068, 0.9946, 0.0961], ["In", 0.7593, 0.241, 0.0932], ["Al", 0.4995, 0.4993, 0.0957], ["In", 0.7451, 0.7587, 0.0911], ["As", 0.101, 0.3733, 0.0477], ["As", 0.3874, 0.1272, 0.0568], ["As", 0.1211, 0.8841, 0.0522], ["As", 0.3963, 0.6252, 0.0487], ["As", 0.6181, 0.3733, 0.0524], ["As", 0.8854, 0.1255, 0.0397], ["As", 0.5963, 0.8696, 0.0429], ["As", 0.8981, 0.6338, 0.0474], ["Al", 0.0214, 0.2557, 0.9862], ["In", 0.3054, 0.9597, 0.0116], ["Al", 0.0242, 0.7569, 0.0021], ["In", 0.2254, 0.5273, 0.0129], ["Al", 0.4883, 0.2591, 0.0091], ["In", 0.6991, 0.0339, 0.0031], ["Al", 0.5034, 0.7126, 0.9811], ["In", 0.7482, 0.5096, 0.0106], ["O", 0.8946, 0.9606, 0.6935], ["Ti", 0.592, 0.1101, 0.5478], ["Ti", 0.1548, 0.711, 0.8456], ["Ti", 0.5938, 0.6016, 0.5573], ["O", 0.7469, 0.4909, 0.9425], ["O", 0.432, 0.0443, 0.6911], ["O", 0.7828, 0.9691, 0.7775], ["Ti", 0.1941, 0.8903, 0.766], ["Ti", 0.8545, 0.4674, 0.5463], ["O", 0.3914, 0.556, 0.7901], ["O", 0.9643, 0.5592, 0.5227], ["O", 0.742, 0.7749, 0.6264], ["O", 0.2806, 0.6725, 0.6352], ["O", 0.7477, 0.3438, 0.8764], ["Ti", 0.5934, 0.3146, 0.8737], ["Ti", 0.0065, 0.4667, 0.8178], ["Ti", 0.4089, 0.3508, 0.5377], ["O", 0.3773, 0.8037, 0.9783], ["O", 0.9484, 0.817, 0.9603], ["Ta", 0.2384, 0.205, 0.7536], ["O", 0.6486, 0.9076, 0.8415], ["O", 0.339, 0.8977, 0.4856], ["Ti", 0.856, 0.2315, 0.8499], ["O", 0.0881, 0.2526, 0.7449], ["O", 0.5197, 0.3981, 0.7375], ["O", 0.0559, 0.9943, 0.9002], ["O", 0.4765, 0.4963, 0.5389], ["O", 0.354, 0.8729, 0.7565], ["Ti", 0.2526, 0.0472, 0.6702], ["Ti", 0.1337, 0.4336, 0.912], ["O", 0.8268, 0.9182, 0.8866], ["Ti", 0.6559, 0.8466, 0.7756], ["O", 0.5395, 0.0304, 0.5052], ["Ti", 0.6615, 0.4692, 0.7313], ["O", 0.7653, 0.7495, 0.8], ["Ti", 0.8415, 0.0634, 0.5561], ["Ti", 0.4903, 0.0798, 0.9319], ["O", 0.7242, 0.1372, 0.8476], ["O", 0.6675, 0.5321, 0.7833], ["O", 0.1036, 0.3559, 0.8548], ["O", 0.8849, 0.5473, 0.8322], ["O", 0.2354, 0.7376, 0.792], ["O", 0.8697, 0.1714, 0.7411], ["O", 0.5209, 0.264, 0.6604], ["Ti", 0.3903, 0.4468, 0.9337], ["O", 0.5642, 0.9769, 0.7662], ["O", 0.1382, 0.9328, 0.8177], ["Ti", 0.778, 0.9974, 0.8368], ["O", 0.8363, 0.375, 0.5048], ["O", 0.9158, 0.3907, 0.5932], ["O", 0.387, 0.1414, 0.7769], ["Ti", 0.1801, 0.062, 0.9359], ["O", 0.1676, 0.1593, 0.8111], ["O", 0.7144, 0.9678, 0.5554], ["Ti", 0.7468, 0.6132, 0.8228], ["O", 0.0978, 0.1247, 0.9762], ["Ta", 0.3937, 0.7049, 0.7658], ["O", 0.9004, 0.9362, 0.5902], ["O", 0.4074, 0.355, 0.9784], ["Ti", 0.7714, 0.8295, 0.5722], ["O", 0.7232, 0.528, 0.5691], ["O", 0.4203, 0.6741, 0.7093], ["Ta", 0.9386, 0.3228, 0.7406], ["O", 0.2435, 0.5174, 0.9442], ["O", 0.9169, 0.3222, 0.8074], ["O", 0.2606, 0.2729, 0.5298], ["Ti", 0.0298, 0.0072, 0.6167], ["O", 0.1935, 0.9002, 0.9503], ["O", 0.5191, 0.2473, 0.5416], ["O", 0.512, 0.1974, 0.8963], ["O", 0.0837, 0.8336, 0.7344], ["O", 0.6521, 0.7481, 0.5452], ["O", 0.3371, 0.0733, 0.9542], ["Ti", 0.0859, 0.0603, 0.8453], ["O", 0.1486, 0.687, 0.9836], ["O", 0.09, 0.8747, 0.5142], ["O", 0.35, 0.3273, 0.5952], ["O", 0.8927, 0.3334, 0.9756], ["O", 0.6792, 0.0892, 0.691], ["O", 0.1303, 0.2769, 0.6046], ["Ti", 0.2519, 0.1828, 0.5782], ["O", 0.6406, 0.9965, 0.9383], ["O", 0.6096, 0.5905, 0.4926], ["O", 0.7888, 0.3858, 0.73], ["O", 0.5247, 0.3536, 0.8251], ["Ti", 0.4339, 0.4078, 0.7839], ["O", 0.9693, 0.329, 0.6797], ["O", 0.9188, 0.1417, 0.6059], ["O", 0.1156, 0.3292, 0.9494], ["Ti", 0.5507, 0.1127, 0.6593], ["O", 0.2914, 0.3319, 0.7942], ["O", 0.5601, 0.1509, 0.9823], ["O", 0.4506, 0.5922, 0.945], ["O", 0.2535, 0.7275, 0.8893], ["Ti", 0.9604, 0.8671, 0.9065], ["O", 0.3362, 0.0701, 0.5512], ["Ti", 0.9804, 0.8348, 0.6907], ["Ti", 0.3774, 0.3128, 0.6523], ["Ti", 0.8649, 0.3912, 0.9237], ["Ti", 0.7375, 0.7178, 0.6798], ["O", 0.4674, 0.9522, 0.8976], ["Ti", 0.4128, 0.6106, 0.6519], ["Ti", 0.2452, 0.9641, 0.5288], ["O", 0.2615, 0.9098, 0.652], ["O", 0.3182, 0.1504, 0.6329], ["Ti", 0.2513, 0.7611, 0.9463], ["O", 0.2714, 0.8445, 0.5679], ["O", 0.012, 0.4656, 0.7613], ["O", 0.8882, 0.7127, 0.6938], ["O", 0.3925, 0.3827, 0.48], ["O", 0.12, 0.6553, 0.4857], ["O", 0.3036, 0.3693, 0.8892], ["O", 0.0242, 0.7674, 0.8695], ["Ti", 0.6172, 0.5815, 0.9259], ["O", 0.7363, 0.1731, 0.5344], ["O", 0.1364, 0.0467, 0.5788], ["Ti", 0.2303, 0.277, 0.8495], ["O", 0.1663, 0.0722, 0.4898], ["O", 0.1954, 0.1474, 0.886], ["O", 0.5175, 0.6276, 0.6103], ["O", 0.0858, 0.7127, 0.5804], ["O", 0.5289, 0.75, 0.7889], ["O", 0.9276, 0.2523, 0.8981], ["O", 0.6688, 0.5808, 0.6912], ["O", 0.0973, 0.0854, 0.6614], ["Ti", 0.7964, 0.0472, 0.7249], ["Ti", 0.4293, 0.0159, 0.7489], ["O", 0.579, 0.7584, 0.9305], ["O", 0.5425, 0.4332, 0.9076], ["O", 0.9298, 0.0448, 0.5129], ["O", 0.9344, 0.0857, 0.8347], ["O", 0.3831, 0.4652, 0.6637], ["O", 0.058, 0.8563, 0.6411], ["O", 0.9854, 0.4852, 0.9136], ["O", 0.2946, 0.2629, 0.703], ["Ta", 0.9869, 0.2796, 0.6238], ["Ti", 0.0283, 0.732, 0.5298], ["O", 0.6725, 0.6218, 0.8739], ["Ti", 0.2022, 0.7895, 0.6127], ["O", 0.6287, 0.6266, 0.9866], ["O", 0.6786, 0.8166, 0.719], ["O", 0.5679, 0.0745, 0.6055], ["Ti", 0.604, 0.886, 0.8992], ["O", 0.1229, 0.5648, 0.8421], ["O", 0.226, 0.0395, 0.735], ["O", 0.8702, 0.7674, 0.5308]]}, "structure_after_r2scan": {"lattice_angstrom": [[11.771, 0.0, 0.0], [0.0, 11.771, 0.0], [0.0, 0.0, 31.355]], "sites_fractional": [["Al", 0.0425, 0.9938, 0.4786], ["In", 0.2434, 0.2372, 0.4642], ["Al", 0.025, 0.5454, 0.4684], ["In", 0.2461, 0.7589, 0.4515], ["Al", 0.4624, 0.9724, 0.4636], ["In", 0.7629, 0.2462, 0.4673], ["Al", 0.4969, 0.4972, 0.4749], ["In", 0.7184, 0.7278, 0.4737], ["As", 0.1046, 0.379, 0.4268], ["As", 0.387, 0.1259, 0.4187], ["As", 0.1008, 0.8825, 0.4138], ["As", 0.3923, 0.6209, 0.4219], ["As", 0.6145, 0.3685, 0.4252], ["As", 0.9, 0.1181, 0.4241], ["As", 0.6093, 0.8684, 0.4228], ["As", 0.8771, 0.6329, 0.4233], ["Al", 0.9961, 0.2512, 0.376], ["In", 0.2502, 0.0028, 0.3732], ["Al", 0.9923, 0.747, 0.3733], ["In", 0.2484, 0.4962, 0.3774], ["Al", 0.504, 0.2523, 0.3752], ["In", 0.7523, 0.002, 0.3778], ["Al", 0.5001, 0.7469, 0.3744], ["In", 0.7476, 0.4947, 0.3775], ["As", 0.1142, 0.125, 0.3285], ["As", 0.3858, 0.375, 0.3285], ["As", 0.1142, 0.625, 0.3285], ["As", 0.3858, 0.875, 0.3285], ["As", 0.6142, 0.125, 0.3285], ["As", 0.8858, 0.375, 0.3285], ["As", 0.6142, 0.625, 0.3285], ["As", 0.8858, 0.875, 0.3285], ["Al", 0.0, 0.0, 0.2816], ["In", 0.25, 0.25, 0.2816], ["Al", 0.0, 0.5, 0.2816], ["In", 0.25, 0.75, 0.2816], ["Al", 0.5, 0.0, 0.2816], ["In", 0.75, 0.25, 0.2816], ["Al", 0.5, 0.5, 0.2816], ["In", 0.75, 0.75, 0.2816], ["As", 0.1142, 0.375, 0.2346], ["As", 0.3858, 0.125, 0.2346], ["As", 0.1142, 0.875, 0.2346], ["As", 0.3858, 0.625, 0.2346], ["As", 0.6142, 0.375, 0.2346], ["As", 0.8858, 0.125, 0.2346], ["As", 0.6142, 0.875, 0.2346], ["As", 0.8858, 0.625, 0.2346], ["Al", 0.0, 0.25, 0.1877], ["In", 0.25, 0.0, 0.1877], ["Al", 0.0, 0.75, 0.1877], ["In", 0.25, 0.5, 0.1877], ["Al", 0.5, 0.25, 0.1877], ["In", 0.75, 0.0, 0.1877], ["Al", 0.5, 0.75, 0.1877], ["In", 0.75, 0.5, 0.1877], ["As", 0.1142, 0.125, 0.1408], ["As", 0.3858, 0.375, 0.1408], ["As", 0.1142, 0.625, 0.1408], ["As", 0.3858, 0.875, 0.1408], ["As", 0.6142, 0.125, 0.1408], ["As", 0.8858, 0.375, 0.1408], ["As", 0.6142, 0.625, 0.1408], ["As", 0.8858, 0.875, 0.1408], ["Al", 0.9958, 0.0039, 0.0923], ["In", 0.2431, 0.255, 0.0953], ["Al", 0.9986, 0.5005, 0.0947], ["In", 0.2556, 0.745, 0.0949], ["Al", 0.5064, 0.9954, 0.0955], ["In", 0.7608, 0.2396, 0.0929], ["Al", 0.5013, 0.4979, 0.0949], ["In", 0.7466, 0.7568, 0.0914], ["As", 0.1039, 0.3718, 0.0468], ["As", 0.3901, 0.1291, 0.055], ["As", 0.1261, 0.8832, 0.05], ["As", 0.3996, 0.6263, 0.0472], ["As", 0.6212, 0.3725, 0.0505], ["As", 0.8889, 0.1234, 0.0382], ["As", 0.5972, 0.8681, 0.0418], ["As", 0.9008, 0.6345, 0.0462], ["Al", 0.0267, 0.2529, 0.9858], ["In", 0.3122, 0.9582, 0.0112], ["Al", 0.0297, 0.7549, 0.0007], ["In", 0.2297, 0.5258, 0.012], ["Al", 0.4944, 0.256, 0.007], ["In", 0.7032, 0.0312, 0.0016], ["Al", 0.5063, 0.7132, 0.9799], ["In", 0.7522, 0.5092, 0.0088], ["O", 0.907, 0.9588, 0.6906], ["Ti", 0.5962, 0.1109, 0.5454], ["Ti", 0.1694, 0.7054, 0.8449], ["Ti", 0.5977, 0.603, 0.5541], ["O", 0.7521, 0.4901, 0.94], ["O", 0.4443, 0.0393, 0.6893], ["O", 0.7961, 0.9645, 0.7754], ["Ti", 0.2054, 0.8904, 0.765], ["Ti", 0.8577, 0.4668, 0.5431], ["O", 0.4007, 0.5566, 0.7895], ["O", 0.9657, 0.5612, 0.5206], ["O", 0.7484, 0.7702, 0.6251], ["O", 0.2885, 0.6675, 0.6312], ["O", 0.7523, 0.3411, 0.8741], ["Ti", 0.5977, 0.3161, 0.8726], ["Ti", 0.0134, 0.464, 0.8165], ["Ti", 0.4126, 0.3505, 0.5347], ["O", 0.3811, 0.8053, 0.9752], ["O", 0.955, 0.8151, 0.9586], ["Ta", 0.2477, 0.2052, 0.7518], ["O", 0.6613, 0.9019, 0.8394], ["O", 0.3411, 0.9, 0.4836], ["Ti", 0.8609, 0.2295, 0.8481], ["O", 0.0964, 0.2513, 0.7426], ["O", 0.5251, 0.4002, 0.7351], ["O", 0.0619, 0.0007, 0.8976], ["O", 0.4797, 0.4953, 0.5362], ["O", 0.366, 0.8738, 0.7557], ["Ti", 0.2625, 0.0417, 0.669], ["Ti", 0.1389, 0.4285, 0.9107], ["O", 0.847, 0.9141, 0.8829], ["Ti", 0.6674, 0.8442, 0.7738], ["O", 0.5461, 0.0305, 0.5027], ["Ti", 0.6688, 0.4686, 0.7304], ["O", 0.777, 0.7444, 0.7963], ["Ti", 0.8464, 0.0634, 0.5557], ["Ti", 0.4965, 0.0783, 0.9293], ["O", 0.7342, 0.13, 0.8461], ["O", 0.6737, 0.5309, 0.7823], ["O", 0.1109, 0.3532, 0.8531], ["O", 0.8914, 0.545, 0.8306], ["O", 0.2464, 0.7389, 0.7911], ["O", 0.8782, 0.1684, 0.7383], ["O", 0.5304, 0.2589, 0.6591], ["Ti", 0.3957, 0.4464, 0.9324], ["O", 0.5781, 0.9773, 0.764], ["O", 0.1448, 0.9363, 0.815], ["Ti", 0.7918, 0.9926, 0.8352], ["O", 0.8404, 0.3779, 0.5004], ["O", 0.9225, 0.3899, 0.5891], ["O", 0.3999, 0.1447, 0.773], ["Ti", 0.1869, 0.0616, 0.9343], ["O", 0.1811, 0.1597, 0.809], ["O", 0.72, 0.9666, 0.5537], ["Ti", 0.7541, 0.6121, 0.8218], ["O", 0.1043, 0.1221, 0.9747], ["Ta", 0.4029, 0.7042, 0.7642], ["O", 0.9046, 0.9364, 0.5903], ["O", 0.4139, 0.3505, 0.9754], ["Ti", 0.778, 0.8292, 0.5711], ["O", 0.7253, 0.5261, 0.565], ["O", 0.4249, 0.6722, 0.7076], ["Ta", 0.9461, 0.3208, 0.739], ["O", 0.2484, 0.5112, 0.943], ["O", 0.9228, 0.3197, 0.8052], ["O", 0.2614, 0.2768, 0.5289], ["Ti", 0.0359, 0.0068, 0.6157], ["O", 0.1945, 0.8965, 0.9445], ["O", 0.5248, 0.2476, 0.5362], ["O", 0.5166, 0.1962, 0.8936], ["O", 0.1001, 0.8329, 0.731], ["O", 0.6593, 0.7478, 0.5428], ["O", 0.3441, 0.0673, 0.9518], ["Ti", 0.0946, 0.0634, 0.8434], ["O", 0.1525, 0.684, 0.9808], ["O", 0.0936, 0.8753, 0.5123], ["O", 0.3615, 0.3197, 0.5929], ["O", 0.8981, 0.3301, 0.9732], ["O", 0.6931, 0.0832, 0.6873], ["O", 0.1371, 0.2765, 0.6044], ["Ti", 0.2588, 0.1844, 0.5773], ["O", 0.6444, 0.9927, 0.9345], ["O", 0.6073, 0.5949, 0.4899], ["O", 0.7948, 0.3835, 0.7289], ["O", 0.5352, 0.3508, 0.8224], ["Ti", 0.4427, 0.4088, 0.7825], ["O", 0.9742, 0.3312, 0.6782], ["O", 0.9274, 0.1433, 0.6048], ["O", 0.1199, 0.3236, 0.9476], ["Ti", 0.5616, 0.1084, 0.6577], ["O", 0.2997, 0.3334, 0.7915], ["O", 0.5667, 0.1489, 0.979], ["O", 0.4563, 0.5909, 0.9439], ["O", 0.2694, 0.7159, 0.8879], ["Ti", 0.9775, 0.8661, 0.9057], ["O", 0.339, 0.0728, 0.5484], ["Ti", 0.9925, 0.8326, 0.6888], ["Ti", 0.3875, 0.3085, 0.6507], ["Ti", 0.8697, 0.3893, 0.9222], ["Ti", 0.7494, 0.7165, 0.6787], ["O", 0.4712, 0.9542, 0.8922], ["Ti", 0.42, 0.6093, 0.6495], ["Ti", 0.2465, 0.9658, 0.5265], ["O", 0.2721, 0.9049, 0.6499], ["O", 0.3247, 0.1477, 0.6317], ["Ti", 0.2555, 0.7591, 0.9444], ["O", 0.2762, 0.8441, 0.5652], ["O", 0.0186, 0.4631, 0.7597], ["O", 0.9007, 0.7105, 0.6914], ["O", 0.3926, 0.3826, 0.4775], ["O", 0.1206, 0.6561, 0.483], ["O", 0.313, 0.37, 0.8864], ["O", 0.043, 0.7676, 0.8683], ["Ti", 0.6216, 0.5838, 0.9246], ["O", 0.7411, 0.1729, 0.5329], ["O", 0.1399, 0.0453, 0.5771], ["Ti", 0.2401, 0.2773, 0.8479], ["O", 0.1674, 0.0725, 0.4883], ["O", 0.2057, 0.148, 0.8839], ["O", 0.523, 0.628, 0.608], ["O", 0.0947, 0.7097, 0.5781], ["O", 0.5405, 0.7481, 0.7857], ["O", 0.934, 0.251, 0.8956], ["O", 0.6787, 0.5806, 0.6904], ["O", 0.1087, 0.0768, 0.6609], ["Ti", 0.8076, 0.0424, 0.7229], ["Ti", 0.4422, 0.0159, 0.7475], ["O", 0.5786, 0.7575, 0.9281], ["O", 0.5478, 0.435, 0.9051], ["O", 0.9331, 0.0433, 0.5124], ["O", 0.9447, 0.0874, 0.8309], ["O", 0.394, 0.462, 0.6593], ["O", 0.0662, 0.8529, 0.6385], ["O", 0.9914, 0.4817, 0.9108], ["O", 0.3025, 0.2634, 0.7008], ["Ta", 0.9924, 0.2832, 0.622], ["Ti", 0.0334, 0.7321, 0.5281], ["O", 0.6777, 0.6245, 0.8718], ["Ti", 0.21, 0.7873, 0.61], ["O", 0.6354, 0.629, 0.9837], ["O", 0.6919, 0.8189, 0.7167], ["O", 0.5711, 0.0745, 0.6032], ["Ti", 0.6038, 0.8835, 0.8959], ["O", 0.1306, 0.5614, 0.8384], ["O", 0.238, 0.0388, 0.7334], ["O", 0.8775, 0.7705, 0.5301]]}, "definitions": "The barrier for holes is the channel's valence edge less the insulator's, and that for electrons is the insulator's conduction edge less the channel's. By our own rule, the glass's valence edge passes over one filled level for every 20 anions, which in oxides usually puts it 0.2 to 0.7 eV under the highest, and with nitrogen can put it further. Its conduction edge passes over up to as many empty levels that are spread over fewer than ten atoms.", "run_times": ["r²SCAN and HSE06 on the channel's crystal in our DFT code (8 atoms): 322 s on 16 vCPUs (Intel Xeon).", "melt, quench and vibrations of the glass with PET-MAD, 6 runs (107 atoms): 2,342 to 2,543 s each on 4 vCPUs (AMD EPYC).", "r²SCAN relaxation of the glass in our DFT code, 6 runs (107 atoms): 296 to 766 s each on 16 vCPUs (AMD EPYC).", "levels of the glass in our DFT code, once with HSE06 and twice with dielectric-dependent PBE0, 6 runs (107 atoms): 340 to 568 s each on 16 vCPUs (AMD EPYC, Intel Xeon).", "melt and quench of the insulator on the channel with PET-MAD, 10 runs (234 atoms): 878 to 1,435 s each on 16 vCPUs (AMD EPYC, Intel Xeon).", "r²SCAN relaxation of the stack in our DFT code, 10 runs (234 atoms): 280 to 949 s each on 16 vCPUs (Intel Xeon)."]}